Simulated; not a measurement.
{"series": "The resistance of the Σ7 (41-50) twin boundary in WC type conductors", "what_changes": "the conductor, and with it any crystal structure and the boundary's lowest form, such as which element lies on its plane", "about": "These values are gathered from the members' own records, and the series may have further members that aren't given here. A pair of members is compared in the methods that have both. The methods disagree on it if two put it in opposite orders, each by more than any stated margin, and it's otherwise too close to tell if one is within that margin. Signs are counted likewise. A percentage is null where the mean size is within the margin. Agreement between methods doesn't show that they're right.", "quantities": [{"quantity": "the specific resistance at 300 K, in fΩ m²", "methods_and_checks": [{"for": ["MoP (WC type)", "TaN (WC type)"], "about": "Landauer transmission from plane-wave DFT, in r²SCAN, PBEsol and LAK (the meta-GGA of Lebeda, Aschebrock and Kümmel), across one flat, ordered boundary that r²SCAN relaxed from potentials' proposals. The resistance leaves out the perfect crystals' ballistic one. We found no usable measurement of the resistance of a boundary or fault in such a compound. On elemental metals' clean boundaries this method missed its lab check, as in earlier studies, since real polycrystals resisted up to several times as much."}, {"for": ["WC (WC type)"], "about": "Landauer transmission from plane-wave DFT, in r²SCAN, PBEsol, LAK (the meta-GGA of Lebeda, Aschebrock and Kümmel) and PBEsol+SOC (with spin–orbit coupling), across one flat, ordered boundary that r²SCAN relaxed from potentials' proposals. The resistance leaves out the perfect crystals' ballistic one. We found no usable measurement of the resistance of a boundary or fault in such a compound. On elemental metals' clean boundaries this method missed its lab check, as in earlier studies, since real polycrystals resisted up to several times as much."}], "members": [{"member": "MoP (WC type)", "note": "In the transmission's longer slab r²SCAN leaves a force of 0.12 eV/Å on a relaxed atom.", "r²SCAN": 3.31, "PBEsol": 3.15, "LAK": 3.47}, {"member": "TaN (WC type)", "note": "Few or none of the search's random starts led straight to this form, so a lower one may well exist. In r²SCAN, PBEsol and LAK: a crystal has few channels. ", "r²SCAN": 118.0, "PBEsol": 94.0, "LAK": 162.0}, {"member": "WC (WC type)", "r²SCAN": 7.63, "PBEsol": 6.46, "LAK": 11.8, "PBEsol+SOC": 7.55}], "agreement": {"margin": 0.02, "all methods": {"on_each_member's_sign": {"agree": 3, "disagree": 0}, "on_each_pair's_order": {"agree": 3, "disagree": 0}}, "PBEsol against r²SCAN": {"on_each_member's_sign": {"agree": 3, "disagree": 0}, "on_each_pair's_order": {"agree": 3, "disagree": 0}, "mean_difference": -8.44, "mean_absolute_difference_as_percent_of_the_mean_size": 19.6, "mean_absolute_difference_in_changes_between_members_as_percent_of_their_mean_size": 20.8}, "LAK against r²SCAN": {"on_each_member's_sign": {"agree": 3, "disagree": 0}, "on_each_pair's_order": {"agree": 3, "disagree": 0}, "mean_difference": 16.1, "mean_absolute_difference_as_percent_of_the_mean_size": 37.5, "mean_absolute_difference_in_changes_between_members_as_percent_of_their_mean_size": 38.2}}}]}